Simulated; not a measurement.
{"formula": "Ba4Ga4SnSe12", "space_group": "P-42_1c", "property": "relaxed structure and ground state", "method": {"name": "r²SCAN+rVV10", "program": "dft", "spin_orbit_shift_from": {"band gap": "r²SCAN+rVV10+SOC", "formation energy": "r²SCAN+rVV10+SOC"}, "in_general": "The crystal is relaxed with density functional theory in a plane-wave PAW code, using r²SCAN+rVV10, with spin. That is r²SCAN, a meta-GGA functional, with the nonlocal rVV10 term for dispersion forces. DFT starts from a learned potential's guess (PET-MAD or PET-OMat) where that lies near the starting structure, and from the starting structure too where the guess goes far. A few collinear magnetic orders are tried wherever a moment survives, and the relaxation keeps the starting symmetry unless such an order lowers it. All this is at 0 K, for perfectly ordered crystals, without zero-point energy, spin–orbit coupling or a Hubbard U."}, "caution": "Some of these results are doubtful; see the notes after them.", "values": {"volume_Å3_per_atom": 28.83, "density_g_per_cm3": 5.2, "formation_energy_eV_per_atom": -1.395, "cohesive_energy_eV_per_atom": 4.11, "band_gap_eV": 1.93, "least_direct_gap_eV": 1.93, "formation_energy_with_spin_orbit_eV_per_atom": -1.393, "band_gap_with_spin_orbit_eV": 1.8, "magnetic_order": "none"}, "structure": {"cell": {"a": 13.663, "c": 6.487}, "sites": [["Ba", "8e", 0.0207, 0.3062, 0.4534], ["Ga", "8e", 0.1431, 0.7556, 0.9477], ["Sn", "2a", 0, 0, 0], ["Se", "8e", 0.0138, 0.6417, 0.9559], ["Se", "8e", 0.0919, 0.8947, 0.7422], ["Se", "8e", 0.1961, 0.794, 0.2924]], "relaxed_in": "r²SCAN+rVV10", "starting_structure": "a measured one from the Crystallography Open Database", "before_relaxation": {"space_group": "P-42_1c", "cell": {"a": 13.607, "c": 6.509}, "sites": [["Ba", "8e", 0.0213, 0.3015, 0.4539], ["Ga", "8e", 0.1412, 0.7594, 0.9468], ["Sn", "2a", 0, 0, 0], ["Se", "8e", 0.0125, 0.6402, 0.9571], ["Se", "8e", 0.0877, 0.899, 0.7508], ["Se", "8e", 0.1962, 0.793, 0.2931]]}}, "measured": ["Measured at 153 K: a = 13.607 Å and c = 6.509 Å (Yin et al., Dalton Transactions, 2014; COD 7033349). The relaxed volume is 0.5% larger. In the measured cell, the relaxed fractional coordinates put every atom within 0.10 Å of its measured place. One Sn atom's 4 nearest Se in the measured crystal lie at a mean of 2.44 Å, and in the relaxed one the same atoms lie at a mean of 2.54 Å. Either the calculation or the measurement may be at fault, since published coordinates are often much less sure than the cell."], "notes_on_the_results": {"notes": ["Relaxed Ba₄Ga₄SnSe₁₂: space group P-42_1c, 42 atoms in the primitive cell, 28.83 Å³ per atom, 5.20 g/cm³", "Neighbours: Ba has 9 Se (8 at 3.28 to 3.66 and 1 at 4.19 Å) and 3 Ga (1 at 3.84, 1 at 4.00 and 1 at 4.06 Å) [1 more Se at 4.83 Å]. Ga has 4 Se (1 at 2.36, 1 at 2.41 and 2 at 2.43 Å) [GaSe₄ tetrahedron, angles 102 to 115°]. Sn has 4 Se at 2.54 Å [SnSe₄ tetrahedron, angles 98 to 116°]. Se1 has 1 Ga at 2.36 Å and 4 Ba at 3.28 to 3.37 Å. Se2 has 1 Ga at 2.43 Å, 1 Sn at 2.54 Å (Ga–Se–Sn 103°) and 2 Ba at 3.39 and 3.66 Å. Se3 has 2 Ga at 2.41 and 2.43 Å (107° apart) and 3 Ba (1 at 3.38, 1 at 3.43 and 1 at 4.19 Å). The shortest Ga–Sn distance is 3.88 Å and Ga–Ga 3.90 Å.", "Formation energy: −1.395 eV per atom, from bcc Ba (space group Im-3m), α-Ga (space group Cmce), grey Sn (space group Fd-3m) and trigonal Se (space group P3_121).", "Magnetism: no moments survive from a start with parallel spins.", "Band gap (r²SCAN+rVV10): 1.93 eV, direct, at Γ.", "Band gap in r²SCAN+rVV10, with spin–orbit coupling: 1.80 eV, against 1.93 eV without it. The edges weren't searched for, so the gap with it may be narrower. With it the gap is direct, or nearly so.", "In r²SCAN+rVV10 the coupling raises the formation energy by 0.002 eV per atom, to −1.393."], "on_the_method": {"caveats": ["The edges weren't searched for, so the gap with spin–orbit coupling may be narrower. With it the gap is direct, or nearly so."]}}, "run_times": {"this_calculation": ["The learned potential PET-MAD, first guess at the structure, which DFT may not use (42 atoms): 18 s on 4 vCPUs (AMD EPYC).", "r²SCAN+rVV10 single point, 3 runs (42 atoms): from 43 s (6 k-points) to 2.6 min (8 k-points, spin-polarised) on 4 vCPUs (Intel Xeon), summing to 4.7 min.", "r²SCAN+rVV10 relaxation (42 atoms, 8 k-points, 8 steps): 3.2 min on 4 vCPUs (Intel Xeon Platinum 8488C).", "r²SCAN+rVV10 single point with band energies (42 atoms, 8 k-points, bands at 46 k-points): 6 s on one H100 GPU.", "r²SCAN+rVV10 single point with band energies (42 atoms, 8 k-points, bands at 14 k-points): 4.5 min on 4 vCPUs (Intel Xeon 6975P-C).", "r²SCAN+rVV10+SOC single point with band energies (42 atoms, 6 k-points, bands at 9 k-points): 2.3 min on 16 vCPUs (Intel Xeon).", "Together these used 88 vCPU-minutes and 6 s of an H100."]}}